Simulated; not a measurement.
{"formula": "TlCoNpS3", "space_group": "Cmcm", "property": "Bader charges", "method": {"name": "r²SCAN, with Bader's analysis of the density", "program": "our DFT code", "known_error": "In our tests on over 100 crystals, our DFT code's and VASP's mean charges of an element differed by 0.01 e in the median, and by about 0.3 e at most, in perchlorates, where our DFT code's match a calculation with all the electrons."}, "notes": ["A Bader charge is not an oxidation state: in a salt it's usually smaller, and in an alloy it also counts how the atoms share the space.", "Our own script averages the atoms' charges, and gives any maximum of the density on a bond between two like atoms of a non-metal or metalloid to those atoms.", "The values leave out spin–orbit coupling.", "The remaining notes are on the crystal's structure and ground state.", "A partly filled 5f shell has several states in r²SCAN, and a calculation can end in one that is up to 0.1 eV per atom above the lowest, with another gap and another ranking of the magnetic orders.", "The ground state's moments on neptunium are the spins alone, without the orbital moments that spin–orbit coupling brings. The real moments on neptunium, and their order, may be quite different, or they may vanish.", "r²SCAN puts the filled 5f levels of neptunium too high and the empty ones too low, so the real gap may be much wider than r²SCAN's.", "r²SCAN can choose the wrong magnetic order, or give one to a crystal that really has none.", "r²SCAN puts the magnetic metals Cr, Fe and Co too low in energy beside many of their compounds, so this crystal's energy above the hull may be too high."], "structure": {"cell": {"a": 3.941, "b": 14.064, "c": 10.386}, "sites": [["Tl", "4c", 0, 0.2646, 0.25], ["Co", "4c", 0, 0.5447, 0.25], ["Np", "4a", 0, 0, 0], ["S", "4c", 0, 0.9458, 0.25], ["S", "8f", 0, 0.3745, 0.5614]], "relaxed_in": "r²SCAN", "starting_structure": "a calculated one from the Alexandria database"}, "values": {"mean_charges_e": {"Tl": 0.67, "Co": 0.65, "Np": 1.94, "S": -1.09}, "mean_basin_volumes_Å3": {"Tl": 30.1, "Co": 13.0, "Np": 19.0, "S": 27.3}}, "ground_state": {"method": "r²SCAN", "program": "our DFT code", "energy_above_hull_meV_per_atom": 19, "magnetic_order": "antiferromagnetic"}, "run_times": {"this_property": ["Our DFT code, r²SCAN single point with Bader charges (24 atoms, 72 k-points, spin-polarised): 6.7 min on 16 vCPUs (Intel Xeon)."]}}